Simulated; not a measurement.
{"material": "amorphous B₀.₆Lu₀.₄O₁.₅ on GaN", "family": "amorphous insulators on GaN and silicon carbide", "design": {"channel": "GaN", "host": "B", "guest": "Lu", "share": 0.4, "nitrogen": 0}, "what": "one cell of amorphous B₀.₆Lu₀.₄O₁.₅", "formula": "Lu19B29O72", "method": "Quenched from the melt with the learned potential PET-MAD, which also gave the vibrations, and relaxed with its cell in r²SCAN (our DFT code). The gap with vibrations is from one snapshot, so its difference from the gap at rest is noisy. A gap is at Γ. It passes over one filled level for every 20 anions, and up to as many empty ones that are spread over fewer than ten atoms. The optical permittivity is from r²SCAN in VASP.", "check_against_measurements": {"summary": "Barriers for holes were compared with 18 photoemission values from three groups, mostly of simple oxides on GaN. A change of insulator within one group's values was 0.63 eV off, against 1.03 eV for predicting no change, but among the metal oxides alone it was hardly better than predicting no change. Barriers for electrons failed the same check (1.6 eV off, no better than no change), and oxynitrides, the interface's own dipole and the other properties are unchecked.", "properties": {"barrier for holes": {"bar": "missed, with an error in a change of 0.63 eV, where 0.5 was allowed and predicting no change gives 1.03", "least_change_taken_as_resolved": "0.65 eV"}}, "failed": {"barrier for electrons": "an error in a change of 1.63 eV, against a bar of 0.50 and 1.60 for predicting no change"}}, "known_limit": "Against 12 measured cases on GaN and SiC, ten of this method's conduction edges were within about 0.8 eV, as often high as low. MgO's was about 3 eV too low, and that of an oxide of Al and Ti 1.5 eV too high. So a change in the barrier for electrons between insulators was no better than predicting none.", "caveats": ["By our own rule, a cell is partly crystallised if its cations' strongest Bragg peak is over half a perfect crystal's. Glassy ones have 0.15 to 0.4 of it, and some lie between.", "The hybrid's gaps of these glasses can miss those of real films by about 2 eV either way. Silica's is 9.9 eV against a measured 8.9 (Afanas'ev and Stesmans, 2000), and MgO's barriers on GaN are 2.3 eV for holes and 0.1 for electrons, against a measured 1.2 and 2.8 (Supardan and colleagues, 2019)."], "quench_ps": 14.1, "partly_crystallised": false, "density_g_cm3": 5.336, "optical_permittivity_zz": 2.798, "gap_ev": {"r2scan": 4.882, "hse06": 6.107, "dielectric_dependent_pbe0": 7.886, "dielectric_dependent_pbe0_with_vibrations": 7.732}, "cations": {"B": {"anions_around": 3.069, "median_bond_angstrom": 1.371}, "Lu": {"anions_around": 6.632, "median_bond_angstrom": 2.27}}, "largest_force_left_ev_angstrom": 0.043, "structure_from_learned_potential": {"lattice_angstrom": [[11.4, 0.0, 0.0], [0.0, 11.4, 0.0], [0.0, 0.0, 11.4]], "sites_fractional": [["O", 0.965, 0.6009, 0.3352], ["B", 0.3476, 0.1332, 0.2348], ["Lu", 0.8031, 0.0259, 0.7652], ["B", 0.4772, 0.7334, 0.3319], ["Lu", 0.8103, 0.4727, 0.377], ["O", 0.2451, 0.4583, 0.6263], ["O", 0.7212, 0.8338, 0.8176], ["O", 0.8725, 0.9773, 0.4279], ["O", 0.0299, 0.3372, 0.7269], ["B", 0.5463, 0.5326, 0.4576], ["O", 0.9405, 0.3458, 0.3319], ["B", 0.6936, 0.7216, 0.3594], ["O", 0.7353, 0.6473, 0.2781], ["O", 0.2324, 0.3165, 0.781], ["Lu", 0.1248, 0.3243, 0.3216], ["B", 0.4688, 0.3626, 0.8287], ["O", 0.5101, 0.5063, 0.3444], ["B", 0.0643, 0.5853, 0.8705], ["O", 0.1795, 0.4784, 0.4386], ["Lu", 0.9118, 0.7205, 0.2038], ["O", 0.963, 0.5144, 0.904], ["O", 0.3333, 0.8683, 0.0468], ["O", 0.7655, 0.3193, 0.4915], ["O", 0.3646, 0.8721, 0.5767], ["O", 0.9614, 0.007, 0.0185], ["O", 0.6386, 0.6418, 0.7897], ["Lu", 0.1633, 0.0164, 0.3848], ["O", 0.6607, 0.5351, 0.4935], ["Lu", 0.6041, 0.4869, 0.6749], ["O", 0.8444, 0.8907, 0.6183], ["O", 0.8371, 0.6782, 0.7328], ["O", 0.1165, 0.3424, 0.1152], ["B", 0.6548, 0.2757, 0.4979], ["O", 0.0686, 0.8275, 0.3307], ["O", 0.9794, 0.9553, 0.7789], ["O", 0.7706, 0.469, 0.9778], ["O", 0.6559, 0.1343, 0.7777], ["O", 0.1543, 0.6103, 0.939], ["B", 0.0593, 0.9583, 0.0641], ["Lu", 0.2875, 0.7367, 0.8972], ["O", 0.2562, 0.4463, 0.2137], ["O", 0.1022, 0.8879, 0.5264], ["Lu", 0.7082, 0.288, 0.8872], ["B", 0.1483, 0.813, 0.2123], ["B", 0.0815, 0.8027, 0.4483], ["Lu", 0.9944, 0.7826, 0.6876], ["B", 0.0911, 0.9473, 0.8142], ["B", 0.859, 0.985, 0.5519], ["Lu", 0.9153, 0.4797, 0.7091], ["O", 0.4052, 0.4234, 0.7449], ["O", 0.9733, 0.206, 0.0722], ["O", 0.3711, 0.7025, 0.3755], ["O", 0.6021, 0.2364, 0.045], ["B", 0.9931, 0.601, 0.4504], ["O", 0.2724, 0.2983, 0.4871], ["O", 0.8829, 0.6254, 0.0603], ["B", 0.6485, 0.8496, 0.9151], ["B", 0.7506, 0.0109, 0.2202], ["O", 0.8018, 0.1149, 0.2466], ["O", 0.4624, 0.5499, 0.5417], ["O", 0.9322, 0.5343, 0.5262], ["O", 0.4573, 0.2481, 0.8484], ["B", 0.2322, 0.3914, 0.1119], ["B", 0.2262, 0.0514, 0.9334], ["O", 0.3087, 0.3692, 0.0262], ["B", 0.7337, 0.7132, 0.7761], ["B", 0.1115, 0.3107, 0.8037], ["O", 0.7804, 0.791, 0.4174], ["O", 0.5278, 0.4994, 0.1422], ["O", 0.4418, 0.0683, 0.614], ["O", 0.6427, 0.7699, 0.0043], ["Lu", 0.4364, 0.206, 0.4727], ["O", 0.8482, 0.1465, 0.914], ["Lu", 0.594, 0.581, 0.9836], ["O", 0.753, 0.3983, 0.7374], ["B", 0.8697, 0.5347, 0.9846], ["B", 0.2302, 0.4049, 0.5161], ["O", 0.5638, 0.3169, 0.5665], ["Lu", 0.3487, 0.6099, 0.1713], ["Lu", 0.6374, 0.2131, 0.2231], ["O", 0.1568, 0.0467, 0.8383], ["O", 0.0612, 0.1601, 0.4096], ["B", 0.2911, 0.3962, 0.7191], ["O", 0.6234, 0.1853, 0.4204], ["B", 0.82, 0.8896, 0.3678], ["B", 0.3837, 0.9873, 0.5474], ["O", 0.4846, 0.7476, 0.2134], ["B", 0.0593, 0.2781, 0.0306], ["O", 0.0702, 0.69, 0.4978], ["B", 0.9268, 0.1228, 0.9973], ["O", 0.8105, 0.9023, 0.2456], ["O", 0.1368, 0.8382, 0.8194], ["O", 0.4141, 0.6423, 0.9944], ["O", 0.4428, 0.2038, 0.2573], ["B", 0.5742, 0.4693, 0.246], ["O", 0.3208, 0.7121, 0.6988], ["O", 0.5595, 0.4255, 0.8716], ["Lu", 0.4859, 0.0615, 0.7987], ["O", 0.1857, 0.7048, 0.1883], ["O", 0.0509, 0.8581, 0.1268], ["O", 0.581, 0.7469, 0.3956], ["O", 0.2377, 0.1594, 0.2644], ["Lu", 0.518, 0.8858, 0.0968], ["O", 0.1742, 0.0102, 0.0448], ["O", 0.3722, 0.0412, 0.1546], ["B", 0.3643, 0.8244, 0.6904], ["O", 0.0899, 0.2751, 0.9176], ["O", 0.6689, 0.3965, 0.2622], ["B", 0.2849, 0.9493, 0.1228], ["O", 0.5859, 0.9505, 0.9264], ["O", 0.057, 0.6136, 0.7528], ["O", 0.6381, 0.0071, 0.1849], ["Lu", 0.4196, 0.2282, 0.0326], ["O", 0.3361, 0.0881, 0.9345], ["Lu", 0.2962, 0.6306, 0.5292], ["Lu", 0.8813, 0.187, 0.4128], ["O", 0.3417, 0.0311, 0.4433], ["O", 0.8536, 0.0966, 0.5916], ["O", 0.3978, 0.8828, 0.7865], ["O", 0.2278, 0.9118, 0.227]]}, "structure_after_r2scan": {"lattice_angstrom": [[11.078, -0.108, 0.289], [-0.108, 11.389, -0.041], [0.289, -0.041, 11.824]], "sites_fractional": [["O", 0.9771, 0.5925, 0.3359], ["B", 0.3551, 0.1359, 0.2344], ["Lu", 0.8039, 0.0256, 0.7622], ["B", 0.4744, 0.7358, 0.3323], ["Lu", 0.8135, 0.4699, 0.375], ["O", 0.2437, 0.4503, 0.6299], ["O", 0.718, 0.8322, 0.8091], ["O", 0.8663, 0.9772, 0.4291], ["O", 0.0132, 0.342, 0.7413], ["B", 0.5445, 0.5322, 0.4559], ["O", 0.9392, 0.3385, 0.3257], ["B", 0.6975, 0.717, 0.3604], ["O", 0.7427, 0.6414, 0.2822], ["O", 0.2184, 0.332, 0.7966], ["Lu", 0.1274, 0.3238, 0.3288], ["B", 0.4621, 0.3567, 0.829], ["O", 0.512, 0.5075, 0.3469], ["B", 0.0639, 0.6007, 0.8506], ["O", 0.1883, 0.471, 0.4471], ["Lu", 0.9267, 0.7049, 0.2051], ["O", 0.9518, 0.5417, 0.8828], ["O", 0.3352, 0.8702, 0.0497], ["O", 0.7707, 0.3262, 0.4982], ["O", 0.3634, 0.8621, 0.58], ["O", 0.956, 0.9932, 0.0131], ["O", 0.6315, 0.6385, 0.7855], ["Lu", 0.161, 0.0197, 0.3865], ["O", 0.6605, 0.5353, 0.491], ["Lu", 0.5959, 0.4853, 0.6675], ["O", 0.8461, 0.8897, 0.615], ["O", 0.836, 0.6805, 0.7191], ["O", 0.1153, 0.3295, 0.1266], ["B", 0.6577, 0.2787, 0.4983], ["O", 0.0654, 0.8346, 0.3366], ["O", 0.9856, 0.9634, 0.767], ["O", 0.7682, 0.4724, 0.972], ["O", 0.6594, 0.1405, 0.7803], ["O", 0.1518, 0.6214, 0.9199], ["B", 0.0524, 0.9563, 0.0683], ["Lu", 0.295, 0.744, 0.8975], ["O", 0.2521, 0.4504, 0.2116], ["O", 0.1021, 0.8865, 0.5251], ["Lu", 0.7187, 0.2931, 0.8827], ["B", 0.1417, 0.8218, 0.2182], ["B", 0.0827, 0.8031, 0.4469], ["Lu", 0.0002, 0.7929, 0.6813], ["B", 0.0911, 0.9581, 0.8181], ["B", 0.8534, 0.984, 0.5497], ["Lu", 0.9115, 0.4888, 0.6999], ["O", 0.4055, 0.4197, 0.7457], ["O", 0.9794, 0.1877, 0.0673], ["O", 0.3644, 0.7006, 0.3772], ["O", 0.6147, 0.236, 0.0427], ["B", 0.0001, 0.5968, 0.4468], ["O", 0.2812, 0.2926, 0.4933], ["O", 0.8962, 0.6078, 0.0685], ["B", 0.6458, 0.8491, 0.9077], ["B", 0.7556, 0.007, 0.2234], ["O", 0.81, 0.1106, 0.2487], ["O", 0.4565, 0.5483, 0.5392], ["O", 0.9361, 0.5288, 0.5207], ["O", 0.4453, 0.2411, 0.8409], ["B", 0.233, 0.3825, 0.1198], ["B", 0.2226, 0.0507, 0.9394], ["O", 0.3152, 0.3498, 0.0405], ["B", 0.729, 0.7118, 0.7672], ["B", 0.0928, 0.3296, 0.8191], ["O", 0.7854, 0.7838, 0.4185], ["O", 0.5339, 0.5146, 0.1501], ["O", 0.4461, 0.0591, 0.6107], ["O", 0.6396, 0.7686, 0.9934], ["Lu", 0.4407, 0.1945, 0.4687], ["O", 0.8543, 0.1401, 0.9111], ["Lu", 0.5877, 0.5762, 0.9801], ["O", 0.7447, 0.4048, 0.7343], ["B", 0.8715, 0.5387, 0.9791], ["B", 0.2375, 0.3983, 0.522], ["O", 0.5594, 0.3123, 0.5651], ["Lu", 0.343, 0.6189, 0.1755], ["Lu", 0.6496, 0.2155, 0.2154], ["O", 0.1432, 0.0618, 0.8575], ["O", 0.0591, 0.1637, 0.4186], ["B", 0.2855, 0.3976, 0.724], ["O", 0.6369, 0.1911, 0.4161], ["B", 0.82, 0.8856, 0.3698], ["B", 0.3826, 0.978, 0.5499], ["O", 0.4819, 0.7595, 0.2188], ["B", 0.0531, 0.2812, 0.039], ["O", 0.077, 0.6886, 0.49], ["B", 0.9282, 0.1111, 0.9915], ["O", 0.8057, 0.8977, 0.2543], ["O", 0.1426, 0.8523, 0.8249], ["O", 0.406, 0.6415, 0.0012], ["O", 0.456, 0.1947, 0.2663], ["B", 0.5782, 0.476, 0.2471], ["O", 0.3265, 0.7038, 0.703], ["O", 0.5489, 0.4166, 0.8817], ["Lu", 0.4875, 0.0581, 0.7896], ["O", 0.1697, 0.7098, 0.1919], ["O", 0.0421, 0.8648, 0.1397], ["O", 0.5801, 0.7448, 0.3911], ["O", 0.2435, 0.1605, 0.2735], ["Lu", 0.5238, 0.8882, 0.0957], ["O", 0.1718, 0.0094, 0.0491], ["O", 0.3735, 0.052, 0.1448], ["B", 0.3715, 0.8155, 0.6892], ["O", 0.0625, 0.3221, 0.9335], ["O", 0.6721, 0.3992, 0.2574], ["B", 0.2836, 0.9545, 0.1203], ["O", 0.5867, 0.9522, 0.9226], ["O", 0.0665, 0.624, 0.7354], ["O", 0.6452, 0.0071, 0.1794], ["Lu", 0.4308, 0.2146, 0.0215], ["O", 0.3396, 0.0724, 0.9294], ["Lu", 0.2894, 0.6313, 0.5346], ["Lu", 0.8727, 0.1843, 0.4143], ["O", 0.3386, 0.0209, 0.452], ["O", 0.8438, 0.0949, 0.5896], ["O", 0.4116, 0.8756, 0.7785], ["O", 0.2268, 0.9188, 0.2258]]}, "run_times": ["r²SCAN and HSE06 on the channel's crystal in our DFT code (4 atoms): 11 s on 16 vCPUs (Intel Xeon).", "melt, quench and vibrations of the glass with PET-MAD, 6 runs (120 atoms): 993 to 2,973 s each on 4 vCPUs (AMD EPYC, Intel Xeon).", "r²SCAN relaxation of the glass in our DFT code, 6 runs (120 atoms): 394 to 1,759 s each on 16 vCPUs (Intel Xeon).", "levels of the glass in our DFT code, once with HSE06 and twice with dielectric-dependent PBE0, 6 runs (120 atoms): 572 to 1,559 s each on 16 vCPUs (Intel Xeon).", "melt and quench of the insulator on the channel with PET-MAD, 10 runs (302 atoms): 562 to 1,862 s each on 16 vCPUs (AMD EPYC, Intel Xeon).", "r²SCAN relaxation of the stack in our DFT code, 10 runs (392 atoms): 694 to 1,158 s each on 16 vCPUs (Intel Xeon)."]}